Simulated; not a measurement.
{"series": "The ions of RhF₂₋ₙClₙ, in the gas", "what_changes": "the number of F ligands that Cl replaces, n", "about": "These values are gathered from the members' own records, and the series may have further members that aren't given here. A pair of members is compared in the methods that have both. The methods disagree on it if two put it in opposite orders, each by more than any stated margin, and it's otherwise too close to tell if one is within that margin. Signs are counted likewise. A percentage is null where the mean size is within the margin. Agreement between methods doesn't show that they're right.", "quantities": [{"quantity": "the vertical ionisation energy, in eV", "methods_and_checks": ["Single points in PySCF, in a triple-zeta basis with diffuse functions (quadruple zeta for CCSD(T)), on ωB97X-D3(BJ) structures, with a shared spin–orbit shift and, unless the value is vertical, zero-point energy. A member may never have been made. The check that follows covers only the members that are marked as within it. On 24 measured vertical ionisation energies of transition metals' compounds (d⁰ and d¹⁰ halides and oxides, metallocenes and two carbonyls), ωB97M-V is off by a mean of 0.22 eV (2.3%), which passes the limit of 5% that was set beforehand, as do its trends."], "members": [{"member": "RhF2", "ωB97M-V": 11.05, "PBE0-D3(BJ)": 10.96, "r²SCAN-D4": 10.67, "B2GP-PLYP-D3(BJ)": 10.99, "CCSD(T)": 11.04}, {"member": "RhFCl", "ωB97M-V": 10.81, "PBE0-D3(BJ)": 10.46, "r²SCAN-D4": 10.03, "B2GP-PLYP-D3(BJ)": 10.47, "CCSD(T)": 10.57}, {"member": "RhCl2", "ωB97M-V": 10.41, "PBE0-D3(BJ)": 10.0, "r²SCAN-D4": 9.66, "B2GP-PLYP-D3(BJ)": 9.89, "CCSD(T)": 10.14}], "agreement": {"margin": 0.05, "all methods": {"on_each_member's_sign": {"agree": 3, "disagree": 0}, "on_each_pair's_order": {"agree": 3, "disagree": 0}}, "PBE0-D3(BJ) against ωB97M-V": {"on_each_member's_sign": {"agree": 3, "disagree": 0}, "on_each_pair's_order": {"agree": 3, "disagree": 0}, "mean_difference": -0.283, "mean_absolute_difference_as_percent_of_the_mean_size": 2.6, "mean_absolute_difference_in_changes_between_members_as_percent_of_their_mean_size": 50.0}, "r²SCAN-D4 against ωB97M-V": {"on_each_member's_sign": {"agree": 3, "disagree": 0}, "on_each_pair's_order": {"agree": 3, "disagree": 0}, "mean_difference": -0.637, "mean_absolute_difference_as_percent_of_the_mean_size": 5.9, "mean_absolute_difference_in_changes_between_members_as_percent_of_their_mean_size": 62.5}, "B2GP-PLYP-D3(BJ) against ωB97M-V": {"on_each_member's_sign": {"agree": 3, "disagree": 0}, "on_each_pair's_order": {"agree": 3, "disagree": 0}, "mean_difference": -0.307, "mean_absolute_difference_as_percent_of_the_mean_size": 2.9, "mean_absolute_difference_in_changes_between_members_as_percent_of_their_mean_size": 71.9}, "CCSD(T) against ωB97M-V": {"on_each_member's_sign": {"agree": 3, "disagree": 0}, "on_each_pair's_order": {"agree": 3, "disagree": 0}, "mean_difference": -0.173, "mean_absolute_difference_as_percent_of_the_mean_size": 1.6, "mean_absolute_difference_in_changes_between_members_as_percent_of_their_mean_size": 40.6}}}, {"quantity": "the adiabatic ionisation energy, in eV", "methods_and_checks": ["Single points in PySCF, in a triple-zeta basis with diffuse functions (quadruple zeta for CCSD(T)), on ωB97X-D3(BJ) structures, with a shared spin–orbit shift and, unless the value is vertical, zero-point energy. A member may never have been made. Each ion has the lowest form that any start reached. Other isomers weren't searched for, and may lie lower. The check that follows covers only the members that are marked as within it. On 23 measured adiabatic ionisation energies of transition metals' compounds (small oxides, carbonyls, Cp compounds and three monofluorides), ωB97M-V is off by a mean of 0.22 eV (2.9%), which passes the limit of 5% that was set beforehand, as do its trends."], "members": [{"member": "RhF2", "ωB97M-V": 10.78, "PBE0-D3(BJ)": 10.69, "r²SCAN-D4": 10.5, "B2GP-PLYP-D3(BJ)": 10.76, "CCSD(T)": 10.82}, {"member": "RhFCl", "note": "The methods disagree on the spin of RhFCl⁺: the quintet is lower in r²SCAN-D4, by up to 0.16 eV. The relaxed RhFCl⁺ is taken as the triplet in every method. In r²SCAN-D4 the adiabatic ionisation energy is above the vertical one, by up to 0.17 eV in electronic energy, which a method's own lowest structures and states couldn't give. These are single points on ωB97X-D3(BJ)'s, so at least one of the two values is poor there.", "ωB97M-V": 10.59, "PBE0-D3(BJ)": 10.44, "r²SCAN-D4": 10.23, "B2GP-PLYP-D3(BJ)": 10.44, "CCSD(T)": 10.55}, {"member": "RhCl2", "note": "The methods disagree on the spin of RhCl2⁺: the triplet is lower in ωB97M-V, by up to 0.05 eV. The relaxed RhCl2⁺ is taken as the quintet in every method.", "ωB97M-V": 10.34, "PBE0-D3(BJ)": 10.0, "r²SCAN-D4": 9.68, "B2GP-PLYP-D3(BJ)": 9.91, "CCSD(T)": 10.12}], "agreement": {"margin": 0.05, "all methods": {"on_each_member's_sign": {"agree": 3, "disagree": 0}, "on_each_pair's_order": {"agree": 3, "disagree": 0}}, "PBE0-D3(BJ) against ωB97M-V": {"on_each_member's_sign": {"agree": 3, "disagree": 0}, "on_each_pair's_order": {"agree": 3, "disagree": 0}, "mean_difference": -0.193, "mean_absolute_difference_as_percent_of_the_mean_size": 1.8, "mean_absolute_difference_in_changes_between_members_as_percent_of_their_mean_size": 56.8}, "r²SCAN-D4 against ωB97M-V": {"on_each_member's_sign": {"agree": 3, "disagree": 0}, "on_each_pair's_order": {"agree": 3, "disagree": 0}, "mean_difference": -0.433, "mean_absolute_difference_as_percent_of_the_mean_size": 4.1, "mean_absolute_difference_in_changes_between_members_as_percent_of_their_mean_size": 86.4}, "B2GP-PLYP-D3(BJ) against ωB97M-V": {"on_each_member's_sign": {"agree": 3, "disagree": 0}, "on_each_pair's_order": {"agree": 3, "disagree": 0}, "mean_difference": -0.2, "mean_absolute_difference_as_percent_of_the_mean_size": 1.9, "mean_absolute_difference_in_changes_between_members_as_percent_of_their_mean_size": 93.2}, "CCSD(T) against ωB97M-V": {"on_each_member's_sign": {"agree": 3, "disagree": 0}, "on_each_pair's_order": {"agree": 3, "disagree": 0}, "mean_difference": -0.0733, "mean_absolute_difference_as_percent_of_the_mean_size": 0.9, "mean_absolute_difference_in_changes_between_members_as_percent_of_their_mean_size": 59.1}}}, {"quantity": "the adiabatic electron affinity, in eV", "methods_and_checks": ["Single points in PySCF, in a triple-zeta basis with diffuse functions (quadruple zeta for CCSD(T)), on ωB97X-D3(BJ) structures, with a shared spin–orbit shift and, unless the value is vertical, zero-point energy. A member may never have been made. Each ion has the lowest form that any start reached. Other isomers weren't searched for, and may lie lower. The check that follows covers only the members that are marked as within it. On 36 measured adiabatic electron affinities of transition metals' compounds (mostly oxides and carbonyls, with only two halides), ωB97M-V is off by a mean of 0.20 eV (9.8%), which passes the limit of 12% that was set beforehand, as do its trends."], "members": [{"member": "RhF2", "ωB97M-V": 2.51, "PBE0-D3(BJ)": 2.42, "r²SCAN-D4": 2.56, "B2GP-PLYP-D3(BJ)": 2.64, "CCSD(T)": 2.66}, {"member": "RhFCl", "ωB97M-V": 2.94, "PBE0-D3(BJ)": 2.8, "r²SCAN-D4": 2.9, "B2GP-PLYP-D3(BJ)": 3.01, "CCSD(T)": 3.01}, {"member": "RhCl2", "ωB97M-V": 3.38, "PBE0-D3(BJ)": 3.18, "r²SCAN-D4": 3.18, "B2GP-PLYP-D3(BJ)": 3.46, "CCSD(T)": 3.38}], "agreement": {"margin": 0.05, "all methods": {"on_each_member's_sign": {"agree": 3, "disagree": 0}, "on_each_pair's_order": {"agree": 3, "disagree": 0}}, "PBE0-D3(BJ) against ωB97M-V": {"on_each_member's_sign": {"agree": 3, "disagree": 0}, "on_each_pair's_order": {"agree": 3, "disagree": 0}, "mean_difference": -0.143, "mean_absolute_difference_as_percent_of_the_mean_size": 4.9, "mean_absolute_difference_in_changes_between_members_as_percent_of_their_mean_size": 12.6}, "r²SCAN-D4 against ωB97M-V": {"on_each_member's_sign": {"agree": 3, "disagree": 0}, "on_each_pair's_order": {"agree": 3, "disagree": 0}, "mean_difference": -0.0633, "mean_absolute_difference_as_percent_of_the_mean_size": 3.3, "mean_absolute_difference_in_changes_between_members_as_percent_of_their_mean_size": 28.7}, "B2GP-PLYP-D3(BJ) against ωB97M-V": {"on_each_member's_sign": {"agree": 3, "disagree": 0}, "on_each_pair's_order": {"agree": 3, "disagree": 0}, "mean_difference": 0.0933, "mean_absolute_difference_as_percent_of_the_mean_size": 3.2, "mean_absolute_difference_in_changes_between_members_as_percent_of_their_mean_size": 6.9}, "CCSD(T) against ωB97M-V": {"on_each_member's_sign": {"agree": 3, "disagree": 0}, "on_each_pair's_order": {"agree": 3, "disagree": 0}, "mean_difference": 0.0733, "mean_absolute_difference_as_percent_of_the_mean_size": 2.5, "mean_absolute_difference_in_changes_between_members_as_percent_of_their_mean_size": 17.2}}}, {"quantity": "the peak of the total cross section for ionisation by electrons, in Å²", "methods_and_checks": ["The binary-encounter-Bethe (BEB) model, on PySCF's Hartree–Fock orbitals with its threshold moved to DFT's ionisation energy, or on G₀W₀'s levels from ωB97X-D3(BJ). Both have core potentials beyond Ne. On 1 measured peak cross section of a transition metal's compound, BEB on Hartree–Fock's levels is off by 0.30 Å² (2.0%), but that is too few to judge."], "members": [{"member": "RhF2", "BEB on Hartree–Fock's levels": 6.24, "BEB on G₀W₀'s levels": 7.81}, {"member": "RhFCl", "BEB on Hartree–Fock's levels": 8.47, "BEB on G₀W₀'s levels": 9.9}, {"member": "RhCl2", "BEB on Hartree–Fock's levels": 11.0, "BEB on G₀W₀'s levels": 12.5}], "agreement": {"BEB on G₀W₀'s levels against BEB on Hartree–Fock's levels": {"on_each_member's_sign": {"agree": 3, "disagree": 0}, "on_each_pair's_order": {"agree": 3, "disagree": 0}, "mean_difference": 1.5, "mean_absolute_difference_as_percent_of_the_mean_size": 17.5, "mean_absolute_difference_in_changes_between_members_as_percent_of_their_mean_size": 2.9}}}, {"quantity": "the mean static electronic polarisability, in Å³", "methods_and_checks": ["ωB97M-V without its VV10 term, in PySCF, with all electrons in x2c-TZVPPall and diffuse functions. The polarisability is the electronic part alone, from the dipole in small static fields. The check that follows covers only the members that are marked as within it. On 16 measured polarisabilities (of hydrides, halides, three metallocenes and OsO4), ωB97M-V is off by a mean of 0.31 Å³ (3.6%), which passes the limit of 6% that was set beforehand, as do its trends."], "members": [{"member": "RhF2", "ωB97M-V": 4.5}, {"member": "RhFCl", "ωB97M-V": 7.0}, {"member": "RhCl2", "ωB97M-V": 9.97}]}]}